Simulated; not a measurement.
{"step": "CHNH* → CNH* + H*", "face": "PtSi(011)", "about": "Part of a network of reactions for the thermal atomic layer deposition of PtSi on itself. The slab was cut from the crystal at rev-vdW-DF2's lattice (a = 5.657, b = 3.626, c = 5.967 Å), and is 8.2 Å thick, with its lowest 50% of atoms held and Si outermost. In rev-vdW-DF2 it had the lowest surface energy of 37 endings of 9 low-index faces that aren't polar, each in its smallest cell, at chemical potentials midway between those of the film's equilibria with its two neighbouring solids. In rev-vdW-DF2's tests of this slab with Cl, CO and an adatom, a finer k-mesh than the energies' moved an energy of adsorption by up to 0.02 eV (1.4%), and more held layers by 0.11 eV (9.7%), where the percentages are of those energies' mean size.", "method": "Plane-wave PAW DFT in our DFT code. rev-vdW-DF2 made the structures and vibrations, from starts that learned potentials proposed, and r²SCAN+rVV10, optB88-vdW and RPBE are single points on those structures. optB88-vdW is close kin to rev-vdW-DF2, so their agreement shows little, and RPBE has no dispersion, so it binds large fragments too weakly. A star marks what is adsorbed. Each fragment is alone in its cell on a clean face, where a film that grows is crowded and rough. Energies are electronic, with no zero-point energy unless they say so. The slab is Pt48Si48, with its lowest 48 atoms held, in a cell of 1.58 nm² by 25 Å, with a dipole correction. Its k-mesh is 2×2 shifted for structures and 2×2 shifted for energies, which are extrapolated from a Gaussian smearing of 0.2 eV. Each energy had a search for lower electronic states. rev-vdW-DF2's also tested for a magnet, and the other methods have spin only where it found one. Wavenumbers are with the slab held still, so by the reduced mass the stretch of a bond to one of its atoms is too low, by up to about half where that atom is much the lighter. Reactants and products are each at their lowest found, and apart, from runs that aren't among those timed here. Atoms count as bonded within 1.22 times the sum of their covalent radii plus 0.1 Å, and hollows of different stacking aren't told apart.", "search": "The learned potential PET-MAD began 18 scans and 40 guesses with the bonds half made, and refined the lowest, which it also tried at 24 other places. Another learned potential climbed from 32 copies of the lowest tops. DFT tried 2 of the lowest paths, and a lower one may exist. Moves between sites and conformers are taken to be faster than the step. One calculator jumped between all these structures, which is the likely cause of any warning on its trajectory's energy.", "known_errors": ["Against 15 barriers of small molecules on Ru, Rh, Ir and NiAl, derived from measurements (three are those of functionals that match molecular beams, one of them RPBE), the mean absolute error was 0.41 eV (46% of the mean size) in rev-vdW-DF2, 0.50 (55%) in r²SCAN+rVV10, 0.35 (39%) in optB88-vdW and 0.16 (18%) in RPBE. On average rev-vdW-DF2 put the 7 from the gas 0.56 eV (77%) too low, the 5 splittings on the surface 0.29 eV (31%) too low and the 3 recombinations 0.28 eV (22%) too high. In rev-vdW-DF2, 29 differences between them of over 0.2 eV (0.87 on average) were 58% off, and 86% had the right sign. So rev-vdW-DF2 missed our pass mark (0.2 eV and 25%, with differences under 50% off and 85% right in sign). RPBE met it. Trends between faces are barely tested. No measured case had a halogen, a precursor or a large ligand, or was on Mo or a silicide.", "A random 162 steps were searched again on PET-MAD alone, about three times as hard and from another seed. In rev-vdW-DF2 its top was over 0.1 eV lower (about 14% of a typical barrier) in 24, and that much higher in 11. Only 10 of the lower ones were converged saddles that lead to the products, and those were at most 0.5 eV lower.", "As a test of the program alone, VASP made r²SCAN+rVV10 single points on the same structures for 1099 steps of smaller fragments without spin. Its barriers differed from our DFT code's by a mean 0.004 eV (0.6% of their mean size), and by at most 0.03."], "outcome": "The top is a saddle that was converged on DFT's forces, with a negative curvature along its mode. DFT relaxations from its two sides gave the structures before and after it. Those could stop at 0.05 eV/Å, so either may be a shelf and no true minimum.", "top_above_the_reactants_eV": {"rev-vdW-DF2": 1.49, "r²SCAN+rVV10": 1.61, "optB88-vdW": 1.44, "RPBE": 1.26, "range": "0.35 eV, 24% of their mean size (0.17 eV without RPBE)"}, "reaction_energy_eV": {"rev-vdW-DF2": 0.64, "r²SCAN+rVV10": 0.61, "optB88-vdW": 0.57, "RPBE": 0.41, "range": "0.23 eV, 41% of their mean size (0.07 eV without RPBE)", "signs": "agree"}, "rates": {"about": "By transition-state theory, at kT/h over the highest in free energy of the top and the two sides, with no tunnelling, diffusion or count of equivalent paths. Where two fragments meet, a constant is per site, and is to be multiplied by both coverages. The adsorbate's atoms vibrate harmonically on a rigid slab, with imaginary modes and those under 50 cm⁻¹ raised to that, which understates the entropy of what is loosely bound.", "°C": [200, 300, 400], "forward": {"rev-vdW-DF2_zero_point_change_to_the_top_eV": -0.21, "rev-vdW-DF2_prefactor_over_the_top_at_300_°C_per_s": "1.1e+14", "log10_rate_constant_per_s": {"rev-vdW-DF2": [0.2, 2.7, 4.5], "r²SCAN+rVV10": [-1.0, 1.7, 3.7], "optB88-vdW": [0.8, 3.2, 4.9], "RPBE": [2.6, 4.8, 6.2], "range": [3.6, 3.1, 2.5], "range_without_RPBE": [1.8, 1.5, 1.2]}}, "backward": {"rev-vdW-DF2_zero_point_change_to_the_top_eV": -0.05, "rev-vdW-DF2_prefactor_over_the_top_at_300_°C_per_s": "2.4e+12", "log10_rate_constant_per_s": {"rev-vdW-DF2": [3.9, 5.4, 6.4], "r²SCAN+rVV10": [2.3, 4.1, 5.4], "optB88-vdW": [3.7, 5.2, 6.3], "RPBE": [3.8, 5.3, 6.4], "range": [1.6, 1.3, 1.0], "range_without_RPBE": [1.6, 1.3, 1.0]}}}, "in_rev-vdW-DF2": {"apart": {"CHNH*": "C to 1 Pt and 1 Si; N to 1 Si", "CNH*": "C to 1 Si", "H*": "H to 1 Si"}, "along_the_path": {"before": {"eV_against_the_top_on_the_structures_mesh": -1.14, "parting_C1–H2_Å": 1.11, "bonded": "C to 1 Si"}, "top": {"eV_against_the_top_on_the_structures_mesh": 0.0, "parting_C1–H2_Å": 1.75, "bonded": "C to 1 Si; H to 1 Si"}, "after": {"eV_against_the_top_on_the_structures_mesh": -0.84, "parting_C1–H2_Å": 3.67, "bonded": "C to 1 Si; H to 1 Si"}}, "at_the_top": {"bonds_to_the_slab_Å": {"C1–Si(s)": [1.93], "H2–Si(s)": [1.63]}, "own_bonds_Å": {"C1–N3": 1.21, "N3–H4": 1.02}, "bader_charge_e": -0.84, "bader_charges_e": {"C1": 0.32, "H2": -0.4, "N3": -1.22, "H4": 0.45}, "work_function_eV": {"clean": 5.07, "with_it": 4.56}, "largest_move_of_a_slab_atom_Å": 0.17, "wavenumbers_cm-1": "895i 42 126 301 316 394 466 655 710 1412 1801 3463", "structure_Å": "C1 0.00 0.00 1.71; H2 1.34 1.07 1.36; N3 -0.37 -0.11 2.86; H4 -0.06 0.39 3.70; Si(s) -0.36 -0.70 -0.06; Si(s) 1.90 1.68 -0.04"}}, "run_times": ["a search for a fragment's poses with the learned potential PET-MAD (100 atoms): 224 s on 16 vCPUs (Intel Xeon).", "a search for a step's saddles with the learned potential PET-MAD (100 atoms): 1,433 s on 16 vCPUs (AMD EPYC).", "rev-vdW-DF2 search for a saddle and its ends in our DFT code, with the learned potential PET-MAD choosing the steps (100 atoms): 936 s on 16 vCPUs (AMD EPYC).", "rev-vdW-DF2 relaxation of a slab in our DFT code (96 atoms): 43 s on 16 vCPUs (AMD EPYC).", "rev-vdW-DF2 single point on a slab in our DFT code, with a search for lower electronic states, 3 runs (96 to 100 atoms): 25 to 726 s each on 16 vCPUs (AMD EPYC, Intel Xeon).", "r²SCAN+rVV10 single point on a slab in our DFT code, with a search for lower electronic states, 2 runs (96 to 100 atoms): 137 to 172 s each on 16 vCPUs (AMD EPYC).", "optB88-vdW single point on a slab in our DFT code, with a search for lower electronic states, 2 runs (96 to 100 atoms): 42 to 70 s each on 16 vCPUs (AMD EPYC, Intel Xeon).", "RPBE single point on a slab in our DFT code, with a search for lower electronic states, 2 runs (96 to 100 atoms): 25 to 39 s each on 16 vCPUs (AMD EPYC).", "searches for saddles and their ends with a learned potential, and not DFT (100 atoms): 6 s on one shared H100.", "rev-vdW-DF2 force constants of an adsorbate by finite differences in our DFT code (100 atoms): 1,199 s on 16 vCPUs (Intel Xeon)."]}